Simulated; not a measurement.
{"fragment": "cyclo[C(CH3)CH2CH2CH2CH2]", "formula": "C6H11", "face": "Rh(100)", "about": "Part of a network of reactions for the thermal atomic layer deposition of Rh on itself. The slab was cut from the crystal at rev-vdW-DF2's lattice (a = 3.811 Å), and is 7.6 Å thick, with its lowest 60% of atoms held. In rev-vdW-DF2 its surface energy is 14% above that of the lowest face that was tried, (111). In rev-vdW-DF2's tests of this slab with Cl, CO and an adatom, a finer k-mesh than the energies' moved an energy of adsorption by up to 0.01 eV (0.6%), a wider cell (where the site was the same) by 0.007 eV (0.4%), and more held layers by 0.02 eV (1.1%), where the percentages are of those energies' mean size.", "method": "Plane-wave PAW DFT. rev-vdW-DF2 made the structures and vibrations, from starts that learned potentials proposed, and r²SCAN+rVV10, optB88-vdW and RPBE are single points on those structures. optB88-vdW is close kin to rev-vdW-DF2, so their agreement shows little, and RPBE has no dispersion, so it binds large fragments too weakly. A star marks what is adsorbed. Each fragment is alone in its cell on a clean face, where a film that grows is crowded and rough. Energies are electronic, with no zero-point energy unless they say so. The slab is Rh80, with its lowest 48 atoms held, in a cell of 1.16 nm² by 25 Å, with a dipole correction. Its k-mesh is 2×2 shifted for structures and 3×3 for energies, which are extrapolated from a Gaussian smearing of 0.2 eV. Each energy had a search for lower electronic states. rev-vdW-DF2's also tested for a magnet, and the other methods have spin only where it found one. Free molecules and solids were relaxed in rev-vdW-DF2 too, in cells and meshes of their own, and each method has one cutoff for them and the slab. Atoms count as bonded within 1.22 times the sum of their covalent radii plus 0.1 Å, and hollows of different stacking aren't told apart. Wavenumbers are with the slab held still, so by the reduced mass the stretch of a bond to one of its atoms is too low, by up to about half where that atom is much the lighter.", "search": "The learned potential PET-MAD relaxed 112 starts, which were made by docking it at random sites. It then tried 96 changes to the lowest. Another learned potential relaxed 144 more starts. DFT relaxed 5 of the proposed structures.", "known_errors": ["Against 9 binding energies of H, O and small molecules on Ru, Rh and Ir, derived from measurements, the mean absolute error was 0.33 eV (29% of the mean size) in rev-vdW-DF2, 0.49 (43%) in r²SCAN+rVV10, 0.33 (29%) in optB88-vdW and 0.29 (25%) in RPBE. In rev-vdW-DF2, all of them were too strong. RPBE's error is mostly that of NH₃ and two alkanes, which it binds too weakly or not at all. In rev-vdW-DF2, 7 differences between them of over 0.2 eV (0.61 on average) were 25% off, and 100% had the right sign. So rev-vdW-DF2 missed our pass mark (0.2 eV and 25%, with differences under 50% off and 85% right in sign). Trends between faces are barely tested. No measured case had a halogen, a precursor or a large ligand, or was on Mo or a compound.", "A random 75 early fragments were searched again, about three times as hard and from another seed. In rev-vdW-DF2 that found a state over 0.1 eV lower (3% of a mean formation energy) in 6 of them, by at most 0.8 eV. The larger ones among them had had about 50 to 65 starts on PET-MAD, where later ones have 112."], "first_starts_that_became_something_else_on_PET-MAD": {"cyclo[C(CH3)CH2CH2CH2CH]* + H*": 5}, "formation_energy_eV": {"reaction": "6 CH4(g) → cyclo[C(CH3)CH2CH2CH2CH2]* + 6.5 H2(g)", "rev-vdW-DF2": 3.71, "r²SCAN+rVV10": 4.01, "optB88-vdW": 3.7, "RPBE": 6.06, "range": "2.36 eV, 54% of their mean size (0.31 eV without RPBE)", "signs": "agree"}, "in_rev-vdW-DF2": {"bonded": "C to 1 Rh; H to 1 Rh", "bonds_to_the_slab_Å": {"C5–Rh(s)": [2.14], "H16–Rh(s)": [2.0]}, "own_bonds_Å": {"C1–C5": 1.51, "C5–C6": 1.53, "C6–C9": 1.53, "C9–C12": 1.54, "C5–C15": 1.53, "C12–C15": 1.54}, "bader_charge_e": -0.03, "bader_charges_e": {"C1": -0.02, "C5": -0.07, "C6": 0.03, "C9": 0.03, "C12": 0.03, "C15": 0.01}, "work_function_eV": {"clean": 5.37, "with_it": 4.51}, "d_band_centre_of_the_bonded_atoms_when_clean_eV": -1.69, "largest_move_of_a_slab_atom_Å": 0.11, "wavenumbers_cm-1": "43 67 70 82 181 204 231 264 309 340 449 541 602 700 760 812 846 876 891 947 966 972 1021 1076 1097 1113 1124 1164 1200 1221 1242 1279 1288 1303 1363 1372 1384 1399 1424 1439 2493 2575 2606 2853 2871 2884 2896 2902 2949 2970 2991", "poses_and_their_eV_above_it_on_the_structures_mesh": [["C to 1 Rh; H to 1 Rh", 0.0], ["C to 1 Rh; H to 1 Rh (×2)", 0.01], ["C to 1 Rh (×2); H to 1 Rh", 0.1]], "structure_Å": "C1 0.00 0.00 2.54; H2 0.69 0.73 2.01; H3 0.19 0.23 3.61; H4 -1.05 0.24 2.33; C5 0.33 -1.45 2.24; C6 -0.63 -2.43 2.92; H7 -0.84 -2.04 3.95; H8 -1.61 -2.52 2.42; C9 0.14 -3.74 3.02; H10 -0.24 -4.42 3.80; H11 0.02 -4.32 2.06; C12 1.61 -3.34 3.22; H13 1.89 -3.41 4.28; H14 2.29 -4.01 2.66; C15 1.71 -1.88 2.74; H16 2.56 -1.76 1.98; H17 2.04 -1.20 3.55; Rh(s) 0.23 -1.68 0.11; Rh(s) 2.93 -1.69 0.02"}, "run_times": ["a search for a fragment's poses with the learned potential PET-MAD (97 atoms): 830 s on 16 vCPUs (AMD EPYC).", "relaxations with a learned potential, and not DFT (97 atoms): 9 s on one shared H100.", "rev-vdW-DF2 relaxation of a slab, 6 runs (80 to 97 atoms): 67 to 995 s each on 16 vCPUs (AMD EPYC, Intel Xeon).", "rev-vdW-DF2 single point on a slab, with a search for lower electronic states, 4 runs (80 to 97 atoms): 36 to 674 s each on 16 vCPUs (AMD EPYC, Intel Xeon).", "r²SCAN+rVV10 single point on a slab, with a search for lower electronic states, 2 runs (80 to 97 atoms): 157 to 311 s each on 16 vCPUs (AMD EPYC).", "optB88-vdW single point on a slab, with a search for lower electronic states, 2 runs (80 to 97 atoms): 129 to 309 s each on 16 vCPUs (Intel Xeon).", "RPBE single point on a slab, with a search for lower electronic states, 2 runs (80 to 97 atoms): 58 to 153 s each on 16 vCPUs (AMD EPYC, Intel Xeon).", "rev-vdW-DF2 force constants of an adsorbate by finite differences in the DFT code, 3 runs (97 atoms): 699 to 1,210 s each on 16 vCPUs (AMD EPYC, Intel Xeon)."]}